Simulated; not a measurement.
{"series": "Ions by the loss of NMe2 from Hf(EtCp)(NMe2)ₙ, in the gas", "what_changes": "the number of NMe2 ligands, n", "about": "These values are gathered from the members' own records, and the series may have further members that aren't given here. A pair of members is compared in the methods that have both. The methods disagree on it if two put it in opposite orders, each by more than any stated margin, and it's otherwise too close to tell if one is within that margin. Signs are counted likewise. A percentage is null where the mean size is within the margin. Agreement between methods doesn't show that they're right.", "quantities": [{"quantity": "the threshold at 0 K of dissociative attachment, with the electron on what is lost, in eV", "methods_and_checks": ["A threshold is the least energy that an electron has to bring for the parts at rest, with no barrier or resonance calculated, and a negative one means that the step gives out energy. Single points in PySCF, in a triple-zeta basis with diffuse functions (quadruple zeta for CCSD(T)), on ωB97X-D3(BJ) structures, with a shared spin–orbit shift and, unless the value is vertical, zero-point energy. A member may never have been made. Each ion has the lowest form that any start reached. Other isomers weren't searched for, and may lie lower. Thresholds of attachment aren't checked against measurements."], "members": [{"member": "e⁻ + Hf(EtCp)(NMe2) → Hf(EtCp) + NMe2⁻", "note": "In ωB97M-V, Hf(EtCp)(NMe2) is a mixture of spins (⟨S²⟩ is 0.30, against 0.00 for a pure singlet), and no energy is corrected for that. In the reference determinant of B2GP-PLYP-D3(BJ), Hf(EtCp) is a mixture of spins (⟨S²⟩ is 1.13, against 0.75 for a pure doublet), which makes B2GP-PLYP-D3(BJ) less sure.", "ωB97M-V": 3.4, "PBE0-D3(BJ)": 3.37, "r²SCAN-D4": 3.34, "B2GP-PLYP-D3(BJ)": 3.52}, {"member": "e⁻ + Hf(EtCp)(NMe2)2 → Hf(EtCp)(NMe2) + NMe2⁻", "note": "In ωB97M-V, Hf(EtCp)(NMe2) is a mixture of spins (⟨S²⟩ is 0.30, against 0.00 for a pure singlet), and no energy is corrected for that.", "ωB97M-V": 3.44, "PBE0-D3(BJ)": 3.53, "r²SCAN-D4": 3.54, "B2GP-PLYP-D3(BJ)": 3.66}, {"member": "e⁻ + Hf(EtCp)(NMe2)3 → Hf(EtCp)(NMe2)2 + NMe2⁻", "ωB97M-V": 3.44, "PBE0-D3(BJ)": 3.3, "r²SCAN-D4": 3.22, "B2GP-PLYP-D3(BJ)": 3.5}], "agreement": {"margin": 0.05, "all methods": {"on_each_member's_sign": {"agree": 3, "disagree": 0}, "on_each_pair's_order": {"agree": 0, "disagree": 0, "too_close_to_tell": 3}}, "PBE0-D3(BJ) against ωB97M-V": {"on_each_member's_sign": {"agree": 3, "disagree": 0}, "on_each_pair's_order": {"agree": 0, "disagree": 0, "too_close_to_tell": 3}, "mean_difference": -0.0267, "mean_absolute_difference_as_percent_of_the_mean_size": 2.5, "mean_absolute_difference_in_changes_between_members_as_percent_of_their_mean_size": null}, "r²SCAN-D4 against ωB97M-V": {"on_each_member's_sign": {"agree": 3, "disagree": 0}, "on_each_pair's_order": {"agree": 0, "disagree": 0, "too_close_to_tell": 3}, "mean_difference": -0.06, "mean_absolute_difference_as_percent_of_the_mean_size": 3.7, "mean_absolute_difference_in_changes_between_members_as_percent_of_their_mean_size": null}, "B2GP-PLYP-D3(BJ) against ωB97M-V": {"on_each_member's_sign": {"agree": 3, "disagree": 0}, "on_each_pair's_order": {"agree": 0, "disagree": 0, "too_close_to_tell": 3}, "mean_difference": 0.133, "mean_absolute_difference_as_percent_of_the_mean_size": 3.9, "mean_absolute_difference_in_changes_between_members_as_percent_of_their_mean_size": null}}}, {"quantity": "the threshold at 0 K of dissociative ionisation, in eV", "methods_and_checks": ["A threshold is the least energy that an electron has to bring for the parts at rest, with no barrier or resonance calculated, and a negative one means that the step gives out energy. Single points in PySCF, in a triple-zeta basis with diffuse functions (quadruple zeta for CCSD(T)), on ωB97X-D3(BJ) structures, with a shared spin–orbit shift and, unless the value is vertical, zero-point energy. A member may never have been made. Each ion has the lowest form that any start reached. Other isomers weren't searched for, and may lie lower. The check that follows covers only the members that are marked as within it. On 16 measured thresholds of dissociative ionisation (of halomethanes, three hydrides and three carbonyls), ωB97M-V is off by a mean of 0.25 eV (2.1%), which passes the limit of 3% that was set beforehand, as do its trends."], "members": [{"member": "e⁻ + Hf(EtCp)(NMe2) → Hf(EtCp)⁺ + NMe2 + 2 e⁻", "note": "The methods disagree on the spin of Hf(EtCp)⁺: the triplet is lower in PBE0-D3(BJ) and r²SCAN-D4, by up to 0.08 eV. The relaxed Hf(EtCp)⁺ is taken as the singlet in every method. In ωB97M-V, Hf(EtCp)(NMe2) is a mixture of spins (⟨S²⟩ is 0.30, against 0.00 for a pure singlet), and no energy is corrected for that. Its own record has more doubts.", "ωB97M-V": 9.7, "PBE0-D3(BJ)": 9.52, "r²SCAN-D4": 9.49, "B2GP-PLYP-D3(BJ)": 9.77}, {"member": "e⁻ + Hf(EtCp)(NMe2)2 → Hf(EtCp)(NMe2)⁺ (rearranged) + NMe2 + 2 e⁻", "note": "Hf(EtCp)(NMe2)⁺ has 2 new Hf–C contacts at a bonding distance (2.61, 2.67 Å) and 1 new Hf–H contact at a bonding distance (2.32 Å). So this value isn't comparable with an intact ion's.", "ωB97M-V": 9.1, "PBE0-D3(BJ)": 8.92, "r²SCAN-D4": 8.87, "B2GP-PLYP-D3(BJ)": 9.14}, {"member": "e⁻ + Hf(EtCp)(NMe2)3 → Hf(EtCp)(NMe2)2⁺ (rearranged) + NMe2 + 2 e⁻", "note": "Hf(EtCp)(NMe2)2⁺ has 1 new Hf–C contact at a bonding distance (2.71 Å). So this value isn't comparable with an intact ion's.", "ωB97M-V": 8.78, "PBE0-D3(BJ)": 8.59, "r²SCAN-D4": 8.53, "B2GP-PLYP-D3(BJ)": 8.77}], "agreement": {"margin": 0.05, "all methods": {"on_each_member's_sign": {"agree": 3, "disagree": 0}, "on_each_pair's_order": {"agree": 3, "disagree": 0}}, "PBE0-D3(BJ) against ωB97M-V": {"on_each_member's_sign": {"agree": 3, "disagree": 0}, "on_each_pair's_order": {"agree": 3, "disagree": 0}, "mean_difference": -0.183, "mean_absolute_difference_as_percent_of_the_mean_size": 2.0, "mean_absolute_difference_in_changes_between_members_as_percent_of_their_mean_size": 1.1}, "r²SCAN-D4 against ωB97M-V": {"on_each_member's_sign": {"agree": 3, "disagree": 0}, "on_each_pair's_order": {"agree": 3, "disagree": 0}, "mean_difference": -0.23, "mean_absolute_difference_as_percent_of_the_mean_size": 2.5, "mean_absolute_difference_in_changes_between_members_as_percent_of_their_mean_size": 4.3}, "B2GP-PLYP-D3(BJ) against ωB97M-V": {"on_each_member's_sign": {"agree": 3, "disagree": 0}, "on_each_pair's_order": {"agree": 3, "disagree": 0}, "mean_difference": 0.0333, "mean_absolute_difference_as_percent_of_the_mean_size": 0.4, "mean_absolute_difference_in_changes_between_members_as_percent_of_their_mean_size": 8.7}}}, {"quantity": "the threshold at 0 K of dissociative attachment, with the electron on what remains, in eV", "methods_and_checks": ["A threshold is the least energy that an electron has to bring for the parts at rest, with no barrier or resonance calculated, and a negative one means that the step gives out energy. Single points in PySCF, in a triple-zeta basis with diffuse functions (quadruple zeta for CCSD(T)), on ωB97X-D3(BJ) structures, with a shared spin–orbit shift and, unless the value is vertical, zero-point energy. A member may never have been made. Each ion has the lowest form that any start reached. Other isomers weren't searched for, and may lie lower. Thresholds of attachment aren't checked against measurements."], "members": [{"member": "e⁻ + Hf(EtCp)(NMe2) → Hf(EtCp)⁻ + NMe2", "note": "In ωB97M-V, Hf(EtCp)(NMe2) is a mixture of spins (⟨S²⟩ is 0.30, against 0.00 for a pure singlet), and no energy is corrected for that. The singlet of Hf(EtCp)⁻ lies too close to its triplet to be sure of its spin. Its own record has more doubts.", "ωB97M-V": 3.64, "PBE0-D3(BJ)": 3.29, "r²SCAN-D4": 3.21, "B2GP-PLYP-D3(BJ)": 3.69}, {"member": "e⁻ + Hf(EtCp)(NMe2)2 → Hf(EtCp)(NMe2)⁻ + NMe2", "note": "In the reference determinant of B2GP-PLYP-D3(BJ), Hf(EtCp)(NMe2)⁻ is a mixture of spins (⟨S²⟩ is 0.93, against 0.75 for a pure doublet), which makes B2GP-PLYP-D3(BJ) less sure.", "ωB97M-V": 3.67, "PBE0-D3(BJ)": 3.62, "r²SCAN-D4": 3.58, "B2GP-PLYP-D3(BJ)": 3.79}, {"member": "e⁻ + Hf(EtCp)(NMe2)3 → Hf(EtCp)(NMe2)2⁻ + NMe2", "ωB97M-V": 3.88, "PBE0-D3(BJ)": 3.63, "r²SCAN-D4": 3.52, "B2GP-PLYP-D3(BJ)": 3.78}], "agreement": {"margin": 0.05, "all methods": {"on_each_member's_sign": {"agree": 3, "disagree": 0}, "on_each_pair's_order": {"agree": 1, "disagree": 1, "too_close_to_tell": 1}}, "PBE0-D3(BJ) against ωB97M-V": {"on_each_member's_sign": {"agree": 3, "disagree": 0}, "on_each_pair's_order": {"agree": 1, "disagree": 0, "too_close_to_tell": 2}, "mean_difference": -0.217, "mean_absolute_difference_as_percent_of_the_mean_size": 5.8, "mean_absolute_difference_in_changes_between_members_as_percent_of_their_mean_size": 125.0}, "r²SCAN-D4 against ωB97M-V": {"on_each_member's_sign": {"agree": 3, "disagree": 0}, "on_each_pair's_order": {"agree": 1, "disagree": 1, "too_close_to_tell": 1}, "mean_difference": -0.293, "mean_absolute_difference_as_percent_of_the_mean_size": 7.9, "mean_absolute_difference_in_changes_between_members_as_percent_of_their_mean_size": 141.7}, "B2GP-PLYP-D3(BJ) against ωB97M-V": {"on_each_member's_sign": {"agree": 3, "disagree": 0}, "on_each_pair's_order": {"agree": 1, "disagree": 0, "too_close_to_tell": 2}, "mean_difference": 0.0233, "mean_absolute_difference_as_percent_of_the_mean_size": 2.4, "mean_absolute_difference_in_changes_between_members_as_percent_of_their_mean_size": 91.7}}}]}